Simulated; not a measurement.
{"material": "GaN with La on 16.7% of the cation sites, as a (0001) film at +3% biaxial strain", "series": ["GaN with 8 X on cation sites, in a cell of 48 formula units, as a film at +3% strain: the element X changes", "Wurtzites with 8 La on cation sites, in a cell of 48 formula units, as a film at +3% strain: the host changes", "GaN with n La on cation sites, in a cell of 48 formula units, as a film at +3% strain: the number n changes", "GaN with 8 La on cation sites, in a cell of 48 formula units, as a film: the strain changes"], "method": "Plane-wave PAW DFT in our DFT code, with static nuclei, in a neutral periodic cell of 48 formula units, Ga40La8N48. Structures were searched with the learned potential PET-MAD, which also proposed the steps, and relaxed on r²SCAN+rVV10's forces at the k-point (¼, ¼, ¼). Values in r²SCAN, PBEsol and LDA are each relaxed again in that functional, on its own lattice, and HSE06's are single points on the r²SCAN+rVV10 structures. Energies, gaps and charges are taken on four k-points that include Γ, after a search for lower electronic states, which also tries spin in the main method, and in the others if the gap is narrow. A gap is between the last filled and the first empty level there, a defect's included. The smooth cutoff is centred at 570 eV, or 510 eV in HSE06. The film is a bulk cell with no surfaces, whose plane is held at this strain from the same composition's stress-free wurtzite phase (positive is tensile). Its height is free. The cations are in one fixed quasi-random arrangement. Coordinations are Hoppe's effective ones, with their weighted bond lengths. The layered structure is the wurtzite's own cell, relaxed with each column's mean buckling held at zero, so it needn't be a minimum. Two cells' levels are lined up by the mean electrostatic potential at their N atoms. There is no vibrational, surface or interface energy.", "known_errors": ["The checks against measurements give mean differences, for r²SCAN+rVV10 unless another method is named. Our marks were set beforehand. A value's is in brackets, and changes between compositions or stresses have to be within 50% of their size, with 80% going the right way.", "The lattice constant a, against AlScN and GaScN films: 0.8% off on 13 values (mark 1%); the changes are 31% off; 9 of 9 go the right way. This met our marks.", "The ratio c/a, against AlScN, AlBN, GaScN and ZnMgO films: 0.9% off on 20 values (mark 1.5%); the changes are 33% off; 12 of 12 go the right way. This met our marks.", "The HSE06 gap, against AlScN, AlBN, AlYN and ZnMgO films: 12% off on 13 values (mark 10%); the changes are 39% off; 7 of 8 go the right way. This missed our marks.", "The dopant's share past which rock salt is lower than wurtzite, against where it first appears in films: 33% off on 4 values (mark 25%). This missed our marks. It's 49% against 35 to 40% in AlScN, 37% against 58% in ZnMgO, and 19% against 30% in AlCrN.", "Other dopants weren't checked, nor the effects of vacancies or strain.", "VASP's r²SCAN+rVV10 differs by 1% on 7 energies (of 339 meV per formula unit on average).", "In undoped crystals, on 33 energies (of 350 meV per formula unit on average), the differences from the RPA are 3% for r²SCAN+rVV10, 5% for r²SCAN, 9% for PBEsol, 6% for LDA and 4% for HSE06.", "A doped cell's stress-free phases are searched twice, the second time harder. So a lower form may remain.", "Another quasi-random arrangement of the dopants changed 36 energies between phases by 5% on average, and 27 meV per formula unit at most."], "energy_over_the_wurtzite_phase_meV_per_formula_unit": {"layered hexagonal (held flat)": {"r²SCAN+rVV10": 361.8, "r²SCAN": 357.9, "PBEsol": 336.0, "LDA": 353.9, "HSE06": 365.0, "methods_agree_on_the_sign": "yes"}}, "lowest_of_these": {"r²SCAN+rVV10": "wurtzite", "r²SCAN": "wurtzite", "PBEsol": "wurtzite", "LDA": "wurtzite", "HSE06": "wurtzite"}, "changes": {"from": "GaN with La on 16.7% of the cation sites, as a (0001) film at 0% biaxial strain", "the layered hexagonal (held flat) phase's energy over the wurtzite phase's, in meV per formula unit": {"r²SCAN+rVV10": -86.8, "r²SCAN": -76.3, "PBEsol": -87.2, "LDA": -92.6, "HSE06": -79.3, "methods_agree_on_the_sign": "yes"}, "the wurtzite phase's gap, in eV": {"r²SCAN+rVV10": -0.13, "r²SCAN": -0.12, "PBEsol": -0.09, "LDA": -0.1, "HSE06": -0.14, "methods_agree_on_the_sign": "yes"}, "the wurtzite phase's last filled and first empty levels, in eV": {"HSE06": [-0.07, -0.2]}}, "phases": {"wurtzite": {"search": "PET-MAD relaxed 17 starts, of which 17 kept this phase, and r²SCAN+rVV10 refined 1.", "r²SCAN+rVV10": {"a_A": 3.412, "c_A": 5.221, "c_over_a": 1.53, "mean_u": 0.389, "least_and_most_buckling_of_a_column_A": [0.11, 0.71], "volume_per_cation_site_A3": 26.33, "by_element": {"Ga": {"coordination": 3.9, "bond_A": 1.991, "bader_charge_e": 1.61}, "La": {"coordination": 4.2, "bond_A": 2.383, "bader_charge_e": 1.87}, "N": {"coordination": 3.5, "bond_A": 2.006, "bader_charge_e": -1.65}}, "mean_stress_in_the_plane_GPa": 8.6}, "r²SCAN": {"a_A": 3.421, "c_A": 5.236}, "PBEsol": {"a_A": 3.416, "c_A": 5.215}, "LDA": {"a_A": 3.384, "c_A": 5.169}, "gap_eV": {"r²SCAN+rVV10": 1.53, "r²SCAN": 1.54, "PBEsol": 1.15, "LDA": 1.28, "HSE06": 2.39}}, "layered hexagonal (held flat)": {"r²SCAN+rVV10": {"a_A": 3.412, "c_A": 5.101, "c_over_a": 1.495, "mean_u": 0.5, "least_and_most_buckling_of_a_column_A": [0.0, 0.0], "volume_per_cation_site_A3": 25.72, "by_element": {"Ga": {"coordination": 3.5, "bond_A": 1.939, "bader_charge_e": 1.63}, "La": {"coordination": 4.3, "bond_A": 2.363, "bader_charge_e": 1.87}, "N": {"coordination": 3.0, "bond_A": 1.944, "bader_charge_e": -1.67}}, "mean_stress_in_the_plane_GPa": -1.4}, "r²SCAN": {"a_A": 3.421, "c_A": 5.148}, "PBEsol": {"a_A": 3.416, "c_A": 5.071}, "LDA": {"a_A": 3.384, "c_A": 5.02}, "gap_eV": {"r²SCAN+rVV10": 1.46, "r²SCAN": 1.45, "PBEsol": 1.09, "LDA": 1.22, "HSE06": 2.3}, "last_filled_and_first_empty_levels'_shifts_from_the_wurtzite_phase_eV": {"HSE06": [0.14, 0.05]}}}, "r²SCAN+rVV10_structure_of_the_wurtzite_phase": {"cell_A": [[10.237, 0.0, 0.0], [0.0, 11.821, 0.0], [0.0, 0.0, 10.442]], "fractional_positions": {"Ga": "0.0034 0.0004 0.9996; 0.1598 0.2463 0.9964; 0.9949 0.1598 0.2465; 0.1606 0.4051 0.2429; 0.9904 0.0002 0.5008; 0.1503 0.2512 0.4972; 0.9956 0.1662 0.7484; 0.1611 0.4074 0.7535; 0.0134 0.5067 0.9960; 0.1561 0.7572 0.0035; 0.0059 0.6779 0.2511; 0.1523 0.9260 0.2476; 0.9919 0.4989 0.5093; 0.1496 0.7619 0.5053; 0.9943 0.6700 0.7502; 0.1531 0.9231 0.7562; 0.3252 0.9988 0.0036; 0.4979 0.2528 0.0070; 0.3262 0.1771 0.2434; 0.5081 0.3954 0.2495; 0.5073 0.2420 0.4914; 0.3269 0.1548 0.7539; 0.3290 0.4869 0.0159; 0.4929 0.7547 0.9988; 0.5076 0.9279 0.2548; 0.5148 0.7570 0.5151; 0.4981 0.9194 0.7518; 0.8320 0.2520 0.9903; 0.6720 0.1567 0.2561; 0.6781 0.9957 0.5036; 0.8331 0.2500 0.5079; 0.6681 0.1620 0.7398; 0.8436 0.4228 0.7563; 0.6619 0.4990 0.0014; 0.8511 0.7523 0.9980; 0.8430 0.9205 0.2569; 0.6804 0.5012 0.5151; 0.8354 0.7488 0.5095; 0.6810 0.6753 0.7578; 0.8453 0.9138 0.7471", "La": "0.3319 0.0076 0.4865; 0.5126 0.3940 0.7465; 0.3232 0.6724 0.2405; 0.3254 0.4864 0.4737; 0.3252 0.6738 0.7467; 0.6703 0.0044 0.9886; 0.8496 0.4099 0.2441; 0.6700 0.6764 0.2438", "N": "0.9967 0.0049 0.1882; 0.1532 0.2449 0.1840; 0.9918 0.1624 0.4390; 0.1200 0.4014 0.4269; 0.9967 0.0068 0.6894; 0.1603 0.2430 0.6899; 0.9962 0.1645 0.9367; 0.1656 0.4100 0.9435; 0.0382 0.5238 0.1792; 0.1439 0.7743 0.1857; 0.9962 0.6632 0.4425; 0.1350 0.9131 0.4326; 0.0054 0.5020 0.6986; 0.1312 0.7700 0.6896; 0.0057 0.6660 0.9369; 0.1636 0.9200 0.9459; 0.3287 0.0084 0.2027; 0.5051 0.2342 0.1930; 0.3263 0.2078 0.4263; 0.5363 0.4017 0.4472; 0.3228 0.9922 0.7102; 0.4935 0.2023 0.6714; 0.3308 0.1670 0.9447; 0.4928 0.4167 0.9659; 0.3351 0.4622 0.2074; 0.4950 0.7841 0.1784; 0.3320 0.6970 0.4820; 0.5295 0.9090 0.4414; 0.3152 0.4801 0.6936; 0.5298 0.7640 0.6998; 0.3261 0.6588 0.9846; 0.4719 0.9085 0.9355; 0.6745 0.9974 0.2125; 0.8295 0.2200 0.1761; 0.6745 0.1607 0.4450; 0.8334 0.4155 0.4691; 0.6756 0.9973 0.7020; 0.8322 0.2523 0.6955; 0.6603 0.2011 0.9224; 0.8412 0.4212 0.9516; 0.6484 0.4855 0.1842; 0.8609 0.7671 0.1837; 0.6712 0.6634 0.4685; 0.8356 0.9120 0.4473; 0.6938 0.5157 0.7037; 0.8385 0.7532 0.6960; 0.6700 0.6707 0.9533; 0.8627 0.9057 0.9319"}}, "run_times": ["one phase's search with PET-MAD, and its r²SCAN+rVV10 relaxations in our DFT code (96 atoms): 172 s on 4 vCPUs (AMD EPYC).", "one phase's search with PET-MAD, and its r²SCAN+rVV10 relaxations in our DFT code (96 atoms): 126 s on 8 vCPUs (AMD EPYC).", "one phase's r²SCAN+rVV10 relaxations in our DFT code as a clamped film, with starts and steps from PET-MAD (96 atoms): 135 s on 8 vCPUs (AMD EPYC).", "one route's r²SCAN+rVV10 relaxations and elastic bands in our DFT code, with starts and steps from PET-MAD (96 atoms): 1,394 s on 8 vCPUs (Intel Xeon).", "r²SCAN+rVV10 single points in our DFT code, with a search for lower electronic states and Bader charges (96 atoms): 448 s on 8 vCPUs (Intel Xeon).", "the phases, bands and saddle relaxed again in r²SCAN, in our DFT code, with steps from PET-MAD (96 atoms): 588 s on 8 vCPUs (Intel Xeon).", "r²SCAN single points in our DFT code, with a search for lower electronic states (96 atoms): 104 s on 8 vCPUs (Intel Xeon).", "the phases, bands and saddle relaxed again in PBEsol, in our DFT code, with steps from PET-MAD (96 atoms): 681 s on 8 vCPUs (Intel Xeon).", "PBEsol single points in our DFT code, with a search for lower electronic states (96 atoms): 92 s on 8 vCPUs (Intel Xeon).", "the phases, bands and saddle relaxed again in LDA, in our DFT code, with steps from PET-MAD (96 atoms): 758 s on 8 vCPUs (Intel Xeon).", "LDA single points in our DFT code, with a search for lower electronic states (96 atoms): 72 s on 8 vCPUs (AMD EPYC).", "HSE06 single points in our DFT code, with a search for lower electronic states (96 atoms): 2,999 s on 16 vCPUs (Intel Xeon)."]}